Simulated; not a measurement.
{"material": "amorphous SiO₂/largely crystalline HfO₂ with an oxide layer of 75% Y and 25% Mo", "family": "dipole layers between amorphous silica and largely crystalline hafnia", "design": {"dopant": "Y", "codopant": "Mo", "share": 25}, "added_cations_1e14_per_cm2": {"Mo": 1.81, "Y": 5.44}, "method": "Learned potentials made this structure. NEP89 quenched the two films, and PET-MAD relaxed them, and then, with every mass set to 25 u, melted the middle of the stack at 5000 K, held it at 3200 K for 4.5 ps, cooled it to 1400 K in 9 ps and then to 100 K, and relaxed it. r²SCAN at 500 eV (PAW, Γ point, dipole correction) then relaxed it for up to 12 steps, towards 0.12 eV/Å. Atoms tagged 0 stayed where the potentials put them, and those tagged 2 moved as one body. The undoped stacks' and crystalline oxides' values were calculated beforehand in the DFT code, with the same PAW files. A threshold shift is the vacuum step of a blank, which is the same stack with a layer of HfO₂, less this stack's.", "check_against_measurements": "This method missed its check: for six elements, differences between mean shifts were 0.32 V off, where 0.25 was allowed and predicting no change gives 0.44. That supports a large change's direction, and not its size. The other quantities are unchecked. No measured shift was compared for Mo. Measured with Y alone, in other stacks: −0.14 V for 0.1 nm of its oxide, and −0.22 V for 0.7 nm (Zheng et al., IEEE Transactions on Electron Devices, 2022).", "limits": "There is no silicon channel, gate metal or fixed charge, and the layer was put at the interface by hand. The potentials have no explicit long-range electrostatics. PET-MAD's energies favour large dipoles more than r²SCAN's do, so it probably exaggerates differences between layers. The slab's free faces can set its gap. The melt's height is fixed by an assumed volume for each oxide, which the added thickness mostly repeats.", "note": "This is one small glass. Its step scatters from glass to glass by 0.6 to 1.2 V, depending on the layer, so only the mean of many is a prediction. A state's shares are as the DFT code divides it among the atoms, and another division would give other shares.", "zero_of_the_shifts": "The blank only adds HfO₂ to HfO₂, which should shift nothing, yet its vacuum step lies 0.26 ± 0.05 V from that of the stack with no layer, for an unknown cause. So the zero of these shifts is unsure by about that much, and those from the blank were mostly more negative than the measured ones.", "threshold_shift_of_all_cells_V": {"mean": -0.419, "standard_error": 0.08, "cells": 128, "mean_from_the_stack_with_no_layer": -0.154}, "r2SCAN": {"vacuum_step_hafnia_less_silica_eV": -1.379, "slab_gap_eV": 2.449, "highest_filled_state_shares": {"Si": 0.04, "O": 0.94, "Hf": 0.0, "Y": 0.01, "Mo": 0.0}, "lowest_empty_state_shares": {"Si": 0.0, "O": 0.35, "Hf": 0.03, "Y": 0.02, "Mo": 0.6}, "threshold_shift_V": -0.533, "largest_force_left_eV_per_angstrom": 0.065, "dopants": {"Mo": {"effective_coordination_number": 4.36, "oxygen_bond_angstrom": 1.815, "share_of_its_oxygens_on_Si": 0.1, "share_of_its_oxygens_on_Hf": 0.5}, "Y": {"effective_coordination_number": 6.0, "oxygen_bond_angstrom": 2.293, "share_of_its_oxygens_on_Si": 0.44, "share_of_its_oxygens_on_Hf": 0.59}}, "Si_O_Si_bridges": 40, "oxygens_on_one_Si": 16, "O_O_bonds": 0}, "structure_from_the_learned_potentials": {"cell_angstrom": [10.5, 10.5, 30.0], "elements": "Si Si O O O O Si Si O Si Si Si O O Si O O O O O Si Si Si O Si Si O O Si Si O Si O O O O O Si Si O O O O O O O O O O O Si O Si O O O Si O O O Si O O O O O O O O Si Si O O O O O O O O Hf Hf O Hf Hf O O Hf O O Hf Hf O O O Hf O O O O O O O Hf O O Hf Hf Hf Hf O O Hf Hf O O O Hf Hf O O O O O O Hf O O Hf Hf O O O O Hf O O Hf O O O Hf O Hf O Y Y O Y O O O Y O Y O O O O Mo O O O Mo Y O O O", "tags": "01010001011101111101010101100000111011110001101110110101101000011001101012222211222222211221121212121111111222211221222111212212121221111122111111111111111111111111111", "positions_angstrom": [[0.085, 1.847, 6.523], [1.088, 8.209, 9.577], [5.733, 1.923, 9.186], [0.578, 10.435, 13.019], [9.48, 2.924, 5.892], [9.494, 8.159, 6.463], [8.336, 3.964, 6.519], [1.36, 9.1, 12.498], [6.788, 7.422, 6.233], [1.021, 1.433, 13.454], [5.507, 1.329, 10.709], [3.726, 0.442, 12.831], [6.843, 3.628, 5.944], [3.589, 7.039, 12.347], [4.812, 6.867, 11.33], [3.426, 4.226, 12.632], [5.932, 7.51, 12.378], [0.92, 7.723, 13.108], [8.656, 5.58, 6.414], [7.906, 8.859, 13.142], [0.212, 9.227, 6.814], [9.951, 3.721, 11.94], [4.4, 2.756, 8.791], [0.066, 5.098, 12.571], [8.275, 7.118, 6.895], [8.81, 7.782, 9.901], [1.446, 9.099, 10.866], [4.267, 8.167, 5.452], [3.259, 9.254, 6.202], [3.869, 7.798, 8.57], [1.657, 8.867, 6.091], [5.261, 3.991, 6.205], [0.495, 3.251, 17.268], [8.071, 7.005, 11.1], [0.45, 2.534, 12.442], [4.216, 2.88, 5.58], [4.091, 0.731, 11.248], [5.381, 3.951, 16.228], [7.562, 7.363, 12.573], [3.709, 3.341, 10.116], [1.594, 2.156, 5.974], [10.28, 0.24, 6.327], [2.362, 7.375, 8.998], [4.73, 7.762, 9.966], [2.931, 9.494, 12.94], [8.092, 7.309, 8.515], [8.531, 1.415, 9.531], [2.655, 1.507, 13.407], [5.638, 2.712, 11.722], [3.715, 9.208, 7.772], [4.431, 3.944, 11.466], [8.75, 9.377, 10.244], [5.203, 6.975, 6.131], [5.207, 5.321, 11.016], [8.313, 3.641, 8.099], [6.492, 8.094, 15.2], [8.228, 0.357, 10.73], [0.012, 2.103, 8.125], [10.342, 7.23, 9.898], [4.516, 6.73, 7.571], [3.172, 1.799, 6.251], [5.078, 5.465, 5.505], [3.427, 1.845, 7.862], [0.573, 1.74, 15.004], [9.787, 3.599, 10.317], [3.462, 0.288, 5.695], [4.916, 3.97, 7.817], [5.957, 5.446, 16.513], [6.585, 0.175, 10.861], [9.313, 2.744, 8.993], [10.118, 2.456, 16.101], [0.502, 9.185, 8.433], [3.065, 0.692, 18.879], [4.408, 4.167, 22.736], [1.931, 2.412, 24.493], [4.74, 5.917, 24.547], [9.99, 2.41, 24.548], [1.931, 5.914, 24.494], [0.131, 0.399, 19.449], [6.942, 7.105, 16.942], [3.297, 9.414, 23.02], [7.18, 9.416, 24.492], [5.885, 7.663, 24.122], [0.633, 4.159, 24.123], [4.407, 0.665, 22.736], [1.88, 7.665, 22.535], [0.632, 7.661, 24.122], [3.79, 4.086, 15.887], [2.905, 7.852, 18.763], [0.636, 0.66, 24.123], [8.548, 9.413, 23.02], [9.279, 1.497, 17.097], [1.557, 6.233, 17.41], [9.66, 0.662, 22.735], [4.357, 2.293, 19.068], [7.13, 7.66, 22.535], [8.005, 0.848, 18.933], [1.931, 9.412, 24.493], [0.146, 7.949, 19.397], [7.182, 5.916, 24.495], [8.568, 4.035, 18.886], [2.758, 9.399, 20.792], [7.204, 4.254, 20.432], [6.207, 2.978, 15.226], [5.874, 2.509, 20.365], [1.75, 7.445, 20.403], [2.085, 4.224, 20.421], [3.296, 5.916, 23.02], [5.882, 0.663, 24.123], [4.739, 9.413, 24.547], [7.178, 2.412, 24.492], [4.32, 9.36, 19.014], [9.38, 5.163, 14.523], [9.99, 5.911, 24.545], [1.88, 4.164, 22.537], [5.937, 5.706, 20.095], [8.547, 2.41, 23.021], [8.547, 5.911, 23.02], [4.737, 2.417, 24.548], [8.171, 9.395, 20.743], [3.19, 2.388, 20.884], [0.889, 4.955, 15.103], [9.658, 4.159, 22.736], [8.411, 2.35, 20.92], [3.297, 2.416, 23.02], [7.13, 0.663, 22.536], [0.713, 2.683, 20.276], [5.882, 4.165, 24.124], [9.562, 2.246, 19.192], [7.127, 4.165, 22.537], [8.328, 5.947, 20.925], [1.88, 0.666, 22.535], [9.658, 7.662, 22.733], [6.828, 7.496, 20.315], [3.832, 9.086, 16.812], [3.093, 5.935, 20.942], [6.806, 0.546, 20.478], [2.961, 3.807, 18.6], [4.408, 7.665, 22.734], [9.99, 9.411, 24.547], [1.784, 0.797, 20.415], [0.721, 5.573, 20.075], [2.048, 4.46, 16.714], [5.583, 9.343, 20.616], [6.996, 1.272, 16.96], [9.252, 9.416, 18.672], [1.054, 8.941, 16.796], [2.012, 5.81, 13.31], [8.003, 6.308, 13.662], [5.715, 7.944, 18.465], [9.024, 3.386, 15.359], [7.245, 2.215, 13.382], [7.75, 0.634, 14.899], [4.546, 8.37, 14.088], [8.572, 3.778, 12.816], [9.681, 9.011, 15.124], [8.104, 7.373, 18.682], [7.723, 9.39, 16.871], [8.061, 9.361, 14.952], [8.571, 1.015, 12.134], [5.527, 0.544, 18.602], [5.56, 3.038, 17.609], [2.415, 7.936, 16.852], [9.766, 5.976, 18.509], [8.778, 6.188, 16.341], [5.026, 0.089, 13.708], [2.905, 7.188, 15.225]]}, "structure_after_r2SCAN": {"cell_angstrom": [10.5, 10.5, 30.0], "elements": "Si Si O O O O Si Si O Si Si Si O O Si O O O O O Si Si Si O Si Si O O Si Si O Si O O O O O Si Si O O O O O O O O O O O Si O Si O O O Si O O O Si O O O O O O O O Si Si O O O O O O O O Hf Hf O Hf Hf O O Hf O O Hf Hf O O O Hf O O O O O O O Hf O O Hf Hf Hf Hf O O Hf Hf O O O Hf Hf O O O O O O Hf O O Hf Hf O O O O Hf O O Hf O O O Hf O Hf O Y Y O Y O O O Y O Y O O O O Mo O O O Mo Y O O O", "tags": "01010001011101111101010101100000111011110001101110110101101000011001101012222211222222211221121212121111111222211221222111212212121221111122111111111111111111111111111", "positions_angstrom": [[0.085, 1.847, 6.523], [1.11, 8.228, 9.575], [5.733, 1.923, 9.186], [0.814, 10.427, 13.025], [9.48, 2.924, 5.892], [9.494, 8.159, 6.463], [8.336, 3.964, 6.519], [1.517, 9.073, 12.464], [6.788, 7.422, 6.233], [1.3, 1.425, 13.361], [5.556, 1.364, 10.699], [3.923, 0.326, 12.768], [6.843, 3.628, 5.944], [3.673, 6.988, 12.3], [4.887, 6.836, 11.284], [3.481, 4.211, 12.622], [6.048, 7.421, 12.326], [1.03, 7.693, 13.021], [8.656, 5.58, 6.414], [8.222, 8.531, 13.067], [0.212, 9.227, 6.814], [10.068, 3.568, 11.922], [4.4, 2.756, 8.791], [0.068, 5.002, 12.527], [8.275, 7.118, 6.895], [8.826, 7.702, 9.901], [1.528, 9.136, 10.832], [4.267, 8.167, 5.452], [3.259, 9.254, 6.202], [3.869, 7.798, 8.57], [1.657, 8.867, 6.091], [5.261, 3.991, 6.205], [0.711, 3.046, 17.255], [8.14, 6.805, 11.042], [0.738, 2.502, 12.317], [4.216, 2.88, 5.58], [4.206, 0.612, 11.171], [5.659, 3.675, 16.028], [7.654, 7.093, 12.54], [3.71, 3.32, 10.121], [1.594, 2.156, 5.974], [10.28, 0.24, 6.327], [2.362, 7.375, 8.998], [4.768, 7.765, 9.944], [3.103, 9.407, 12.914], [8.092, 7.309, 8.515], [8.541, 1.389, 9.491], [2.93, 1.46, 13.335], [5.644, 2.715, 11.711], [3.715, 9.208, 7.772], [4.47, 3.937, 11.448], [8.67, 9.296, 10.191], [5.203, 6.975, 6.131], [5.251, 5.288, 10.94], [8.313, 3.641, 8.099], [6.697, 7.902, 15.056], [8.384, 0.314, 10.695], [0.012, 2.103, 8.125], [10.382, 7.236, 9.912], [4.516, 6.73, 7.571], [3.172, 1.799, 6.251], [5.078, 5.465, 5.505], [3.427, 1.845, 7.862], [0.92, 1.786, 14.915], [9.816, 3.547, 10.315], [3.462, 0.288, 5.695], [4.916, 3.97, 7.817], [6.266, 5.156, 16.284], [6.755, 0.392, 11.084], [9.313, 2.744, 8.993], [10.373, 2.276, 16.042], [0.502, 9.185, 8.433], [3.397, 0.279, 18.626], [4.778, 3.72, 22.487], [2.302, 1.965, 24.245], [5.111, 5.47, 24.299], [10.361, 1.963, 24.3], [2.302, 5.467, 24.246], [0.484, -0.018, 19.245], [7.229, 6.83, 16.717], [3.668, 8.967, 22.772], [7.551, 8.968, 24.244], [6.256, 7.216, 23.874], [1.004, 3.712, 23.875], [4.778, 0.218, 22.488], [2.25, 7.218, 22.286], [1.003, 7.214, 23.873], [4.072, 3.828, 15.71], [3.258, 7.48, 18.533], [1.007, 0.213, 23.875], [8.919, 8.966, 22.772], [9.692, 1.114, 16.918], [1.888, 5.876, 17.247], [10.031, 0.214, 22.487], [4.68, 1.887, 18.817], [7.501, 7.213, 22.286], [8.379, 0.425, 18.709], [2.302, 8.965, 24.245], [0.469, 7.504, 19.256], [7.552, 5.469, 24.246], [8.804, 3.556, 18.644], [3.136, 8.97, 20.557], [7.493, 3.819, 20.196], [6.459, 2.696, 15.023], [6.217, 2.087, 20.114], [2.115, 6.999, 20.169], [2.424, 3.783, 20.173], [3.667, 5.469, 22.772], [6.253, 0.216, 23.874], [5.11, 8.966, 24.299], [7.548, 1.965, 24.244], [4.673, 8.99, 18.763], [9.475, 4.875, 14.449], [10.361, 5.464, 24.297], [2.251, 3.716, 22.289], [6.269, 5.317, 19.908], [8.918, 1.963, 22.773], [8.918, 5.464, 22.772], [5.108, 1.97, 24.3], [8.529, 8.975, 20.522], [3.563, 1.953, 20.634], [1.038, 4.69, 14.989], [10.028, 3.712, 22.488], [8.758, 1.918, 20.698], [3.668, 1.968, 22.772], [7.5, 0.216, 22.288], [1.07, 2.231, 20.111], [6.253, 3.718, 23.876], [9.932, 1.826, 19.007], [7.498, 3.718, 22.289], [8.704, 5.49, 20.645], [2.251, 0.218, 22.287], [10.029, 7.215, 22.485], [7.165, 7.099, 20.094], [4.084, 8.735, 16.541], [3.449, 5.483, 20.691], [7.175, 0.129, 20.236], [3.254, 3.364, 18.346], [4.779, 7.218, 22.485], [10.361, 8.964, 24.299], [2.145, 0.359, 20.183], [1.072, 5.132, 19.842], [2.301, 4.118, 16.491], [5.93, 8.961, 20.367], [7.383, 1.118, 16.798], [9.654, 8.995, 18.423], [1.256, 8.585, 16.765], [2.049, 5.764, 13.208], [7.995, 5.952, 13.582], [6.013, 7.551, 18.242], [9.175, 3.172, 15.476], [7.321, 1.793, 13.188], [7.973, 0.38, 14.777], [4.707, 8.242, 14.103], [8.758, 3.417, 12.882], [10.026, 8.882, 14.956], [8.408, 7.013, 18.481], [8.092, 9.002, 16.705], [8.38, 9.12, 14.836], [8.965, 0.831, 12.064], [5.88, 0.18, 18.318], [5.868, 2.768, 17.416], [2.636, 7.592, 16.693], [10.0, 5.528, 18.403], [9.066, 5.971, 16.181], [5.252, -0.013, 13.602], [3.044, 6.909, 15.036]]}, "run_times": ["melt and quench of 2 cells with the learned potential PET-MAD, 64 runs (167 atoms): 3,238 to 5,527 s each on 4 vCPUs (AMD EPYC, Intel Xeon).", "r²SCAN relaxation, 128 runs (167 atoms): 131 to 953 s each on 16 vCPUs (AMD EPYC, Intel Xeon).", "HSE06 single point, 4 runs (167 atoms): 482 to 805 s each on 16 vCPUs (AMD EPYC, Intel Xeon)."]}